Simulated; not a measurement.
{"formula": "Rb3Mn2SnCl9", "space_group": "P-3m1", "property": "relaxed structure and formation energy", "method": {"name": "r²SCAN+U+rVV10 (U = 1.7 eV on Mn)", "program": "dft", "known_error": "On oxides and halides with a U in our tests, it missed measured formation enthalpies by 0.03 eV per atom and volumes by 2% on average. Its competing phases and elements may have used any of our builds. Put on one zero, their energies agreed within 0.13 meV per atom in nine of ten, but about one magnetic run in fifty ended in another state."}, "notes": ["A learned potential took the relaxation's first steps, and DFT finished it. No distortion of lower symmetry was looked for, except any that an order of spins or orbitals brings, so the crystal may be unstable against one.", "The values with spin–orbit coupling rest on a further run, with no atom moved and the spins started along c. All the others leave it out.", "The hull is built from a list of measured and predicted phases of these elements, in the same method. Most of those were relaxed by a learned potential and then loosely by DFT, which in a few left the potential's cell as it was.", "The energies of the metals with a U, and of O₂, F₂ and Cl₂, each have a shift that is fitted to measured formation enthalpies.", "A label such as Rb1 counts that element's sites, in the structure's order.", "The formation energy is relative to bcc Rb, Mn's fitted energy, grey Sn and Cl₂'s fitted energy.", "Our list of phases has no other structure of this formula, so none was compared.", "In our tests on five chlorides and bromides, the gap in r²SCAN with a U was up to 1.5 eV too narrow.", "r²SCAN+U+rVV10 can choose the wrong magnetic order, or give one to a crystal that really has none."], "structure": {"cell": {"a": 7.307, "c": 9.049}, "sites": [["Rb", "1a", 0, 0, 0], ["Rb", "2d", "1/3", "2/3", 0.3254], ["Mn", "2d", "1/3", "2/3", 0.8454], ["Sn", "1b", 0, 0, 0.5], ["Cl", "3e", 0.5, 0, 0], ["Cl", "6i", 0.174, 0.826, 0.6817]], "relaxed_in": "r²SCAN+U+rVV10 (U = 1.7 eV on Mn)", "before_relaxation": {"source": "a calculated one from the Alexandria database", "space_group": "P-3m1", "cell": {"a": 7.399, "c": 9.179}, "sites": [["Rb", "1a", 0, 0, 0], ["Rb", "2d", "1/3", "2/3", 0.3183], ["Mn", "2d", "1/3", "2/3", 0.844], ["Sn", "1b", 0, 0, 0.5], ["Cl", "3e", 0.5, 0, 0], ["Cl", "6i", 0.1746, 0.8254, 0.6831]]}}, "values": {"formation_energy_eV_per_atom": -1.801, "energy_above_hull_meV_per_atom": 29, "band_gap_eV": 3.18, "gap_is_direct": false, "least_direct_gap_eV": 3.32, "density_g_per_cm3": 3.19, "volume_Å3_per_atom": 27.9, "magnetic_order": "antiferromagnetic", "kind_of_order_is_decided_in_this_method": true, "net_moment_μB_per_formula_unit": 0.0, "formation_energy_with_spin_orbit_eV_per_atom": -1.799, "band_gap_with_spin_orbit_eV": 3.11, "dimensions_of_bonding": 3, "is_polar": false, "nearest_neighbours_Å": {"Mn–Cl": 2.5, "Sn–Cl": 2.75, "Rb–Cl": 3.62}, "neighbours": {"Rb1": "12 Cl (6 at 3.63 and 6 at 3.65 Å) [RbCl₁₂ cuboctahedron]", "Rb2": "12 Cl (3 at 3.62, 6 at 3.66 and 3 at 3.80 Å) [RbCl₁₂ cuboctahedron]", "Mn": "6 Cl (3 at 2.50 and 3 at 2.53 Å) [MnCl₆ octahedron]", "Sn": "6 Cl at 2.75 Å [SnCl₆ octahedron]", "Cl1": "2 Mn at 2.53 Å (180° apart) and 4 Rb (2 at 3.62 and 2 at 3.65 Å)", "Cl2": "1 Mn at 2.50 Å, 1 Sn at 2.75 Å (Mn–Cl–Sn 180°) and 4 Rb (1 at 3.63, 2 at 3.66 and 1 at 3.80 Å)"}, "lowest_mixture_of_other_formulas": [{"formula": "Rb4Mn3Cl10", "space_group": "I4/mmm", "share_of_atoms": 0.567, "formation_energy_eV_per_atom": -1.975, "structure_is_from": "Alexandria"}, {"formula": "RbSn2Cl5", "space_group": "I4/mcm", "share_of_atoms": 0.267, "formation_energy_eV_per_atom": -1.46, "structure_is_by_analogy": true}, {"formula": "RbMnCl3", "space_group": "P6_3/mmc", "share_of_atoms": 0.167, "formation_energy_eV_per_atom": -1.933, "structure_is_from": "the Materials Project"}], "energy_above_that_mixture_meV_per_atom": 29}, "notes_on_the_results": {"notes": ["Through its 6 Cl, Mn shares corners with 3 Mn (Mn–Cl–Mn 180°) and 3 Sn. Through its 6 Cl, Sn shares corners with 6 Mn. That count leaves out Rb.", "Occupations of the d shells' natural orbitals, out of 1 for each spin, with U = 1.7 eV on Mn: Mn, majority 1.00 × 3, 0.99 × 2 and minority 0.10 × 2, 0.03 × 3.", "The band gap is indirect, from K to A. The least direct gap lies at H."]}, "run_times": {"relaxation_and_ground_state": ["The learned potential PET-OMat, first guess at the structure, which DFT may not use (15 atoms): 9 s on 4 vCPUs (AMD EPYC).", "r²SCAN+U+rVV10 single point, 4 runs (15 atoms, spin-polarised): from 15 s (36 k-points, light settings) to 20 s (48 k-points, light settings) on 4 vCPUs (Intel Xeon), summing to 75 s.", "r²SCAN+U+rVV10 single point, 8 runs (spin-polarised): from 10 s (30 atoms, 24 k-points, light settings) to 17 s (15 atoms, 100 k-points) on 16 vCPUs, summing to 1.7 min.", "r²SCAN+U+rVV10 relaxation (15 atoms, 36 k-points, spin-polarised, 5 steps): 9 s on 16 vCPUs (Intel Xeon).", "r²SCAN+U+rVV10 single point with band energies, 3 runs (15 atoms, spin-polarised): from 12 s (18 k-points, bands at 10 k-points) to 19 s (100 k-points, bands at 25 k-points) on 16 vCPUs (Intel Xeon), summing to 48 s.", "r²SCAN+U+rVV10+SOC single point with band energies (15 atoms, 18 k-points, bands at 10 k-points): 23 s on 16 vCPUs (Intel Xeon).", "Together these used 54 vCPU-minutes."]}}